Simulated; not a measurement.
{"formula": "La2ScAlO6", "space_group": "P2_1/c", "property": "Bader charges", "method": {"name": "r²SCAN, with Bader's analysis of the density", "program": "our DFT code", "known_error": "In our tests on over 100 crystals, our DFT code's and VASP's mean charges of an element differed by 0.01 e in the median, and by about 0.3 e at most, in perchlorates, where our DFT code's match a calculation with all the electrons."}, "notes": ["A Bader charge is not an oxidation state: in a salt it's usually smaller, and in an alloy it also counts how the atoms share the space.", "Our own script averages the atoms' charges, and gives any maximum of the density on a bond between two like atoms of a non-metal or metalloid to those atoms.", "The remaining notes are on the crystal's structure and ground state.", "The gap in r²SCAN is typically 20 to 30% too narrow, by our tests."], "structure": {"cell": {"a": 5.555, "b": 5.548, "c": 9.593, "beta": 125.12}, "sites": [["La", "4e", 0.257, 0.0227, 0.7509], ["Sc", "2a", 0, 0, 0], ["Al", "2d", 0.5, 0, 0.5], ["O", "4e", 0.1869, 0.0118, 0.2605], ["O", "4e", 0.2743, 0.7136, 0.0391], ["O", "4e", 0.3273, 0.2322, 0.0394]], "relaxed_in": "r²SCAN", "starting_structure": "a calculated one from the Alexandria database"}, "values": {"mean_charges_e": {"La": 2.13, "Sc": 2.05, "Al": 2.59, "O": -1.48}, "mean_basin_volumes_Å3": {"La": 17.5, "Sc": 7.8, "Al": 3.2, "O": 12.5}}, "ground_state": {"method": "r²SCAN", "program": "our DFT code", "energy_above_hull_meV_per_atom": 17, "magnetic_order": "none"}, "run_times": {"this_property": ["Our DFT code, r²SCAN single point with Bader charges (20 atoms, 150 k-points): 12 s on 16 vCPUs (AMD EPYC)."]}}